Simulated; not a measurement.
{"formula": "Cs2UNb3O12", "space_group": "R-3m", "property": "magnetic ground state among collinear orders", "method": {"name": "r²SCAN", "program": "dft", "known_error": "On oxides and halides that come out as metals without a U in our tests, it told rightly whether a magnet has a net moment or is an antiferromagnet in 25 of 44, and gave moments to 32 of 38 that have no magnetic order. Its competing phases and elements may have used any of our builds. Put on one zero, their energies agreed within 0.13 meV per atom in nine of ten, but about one magnetic run in fifty ended in another state."}, "notes": ["The moments are spins alone, and a site's is that within a sphere whose radius is about 0.4 of its atom's shortest bond.", "A label such as O1 counts that element's sites, in the structure's order.", "The values with spin–orbit coupling rest on a further run, with no atom moved and the spins started along c. All the others leave it out.", "Without a U, r²SCAN can turn an insulating oxide or halide with moments into a metal.", "r²SCAN can give a metal moments that are too large, or that the real one lacks, and can choose the wrong order."], "caution": "Some of these results are doubtful; see the notes after them.", "values": {"magnetic_order": "ferromagnetic", "kind_of_order_is_decided_in_this_method": false, "net_moment_μB_per_formula_unit": 0.59, "magnetisation_T": 0.023, "site_moments_μB": {"O1": 0.05, "O2": 0.05}, "spin_polarisation_at_fermi_level_percent": -32, "with_spin_orbit": {"net_spin_moment_μB_per_formula_unit": 0.38}, "without_it_on_the_same_k_points": {"net_spin_moment_μB_per_formula_unit": 0.79}, "list_of_orders": [{"order": "parallel spins", "energy_meV_per_magnetic_atom": 0}, {"order": "no moments", "energy_meV_per_magnetic_atom": 0.1}]}, "structure": {"cell": {"a": 7.448, "c": 18.983}, "sites": [["Cs", "6c", 0, 0, 0.3849], ["U", "3a", 0, 0, 0], ["Nb", "9d", 0.5, 0, 0.5], ["O", "18h", 0.1241, 0.8759, 0.1838], ["O", "18h", 0.1288, 0.8712, 0.9361]], "relaxed_in": "r²SCAN", "starting_structure": "a calculated one from the Alexandria database"}, "ground_state": {"method": "r²SCAN", "program": "dft", "energy_above_hull_meV_per_atom": 70}, "notes_on_the_results": {"notes": ["By their coarse meshes of k-points, the list's energies can be several meV off.", "The polarisation is averaged over about 0.1 eV, and is negative since it favours the minority spin.", "The magnetic order is undecided, since the lowest states are too close to rank with confidence. One of them has no moments, and the values are for another.", "No state is clearly lower than this one, of those found from seven collinear starts. The list's distances and energies, per O, are from rougher runs with fewer k-points, on the structure relaxed from parallel spins. With the full k-points, and relaxed only where that promised a gain, the best other state lies 0.1 meV per O higher. One rougher run, whose opposed spins are slight within the atomic spheres, ended level with parallel spins, and isn't counted among the other states.", "The ground state's Fermi level lies about 0.3 eV below a gap of about 1.9 eV, with 1 hole between them for every 18 atoms. It isn't a half-metal: the majority spin has a gap of 2.12 eV, but the Fermi level lies 0.13 eV below it.", "Its states at the Fermi level have no value with spin–orbit coupling, since the ground state and the further runs with it and without it don't all have the same net moment, which may or may not be the coupling's doing."]}}